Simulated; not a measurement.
{"formula": "BaCuAs", "space_group": "P-6m2", "property": "effective masses", "method": {"name": "r²SCAN+rVV10 without spin–orbit coupling or phonons, as the bare bands' conductivity masses, averaged over each edge's carriers at 300 K", "program": "The DFT code and BoltzTraP2 26.3.1"}, "notes": ["A carrier's mass is the harmonic mean over directions.", "The distance to the next band is the least at one k-point, among the states within 0.1 eV of the edge.", "Spin–orbit coupling splits a degenerate valence top, and can make the holes' density-of-states mass lighter.", "Coordinates of k are in the reciprocal axes of the conventional cell."], "caution": "Some of these results are doubtful; see the notes after them.", "values": {"electron_mass_mₑ": 1.8, "electron_masses_by_direction_mₑ": {"in the ab plane": 1.6, "along c": 2.2}, "electron_density_of_states_mass_mₑ": 10, "effective_density_of_conduction_states_at_300_K_per_cm3": 8.1e+20, "conduction_bottom_at": "near k = (0.37, 0.01, 0.5)", "distance_to_the_next_conduction_band_eV": 1.47, "hole_mass_mₑ": 0.27, "hole_masses_by_direction_mₑ": {"in the ab plane": 0.2, "along c": 1.1}, "hole_density_of_states_mass_mₑ": 0.53, "effective_density_of_valence_states_at_300_K_per_cm3": 9.7e+18, "valence_top_at": "A", "distance_to_the_next_valence_band_eV": 0.0}, "structure": {"cell": {"a": 4.292, "c": 4.626}, "sites": [["Ba", "1a", 0, 0, 0], ["Cu", "1d", "1/3", "2/3", 0.5], ["As", "1f", "2/3", "1/3", 0.5]], "relaxed_in": "r²SCAN+rVV10", "starting_structure": "a calculated one from the Alexandria database"}, "ground_state": {"method": "r²SCAN+rVV10", "program": "dft", "energy_above_hull_meV_per_atom": 0, "magnetic_order": "none"}, "notes_on_the_results": {"notes": ["Two bands meet at the valence top.", "HSE06 puts the conduction bottom at M, so the electrons' masses may differ from these.", "The gap of these bands, 0.18 eV, is well under HSE06's with spin–orbit coupling, 0.57, so a light band's mass is probably too light.", "The remaining notes are on the crystal's structure and ground state.", "In r²SCAN+rVV10, a gap as narrow as this crystal's is often half the real one, or less."], "on_the_method": {"known_error": "These bands' gap is far from HSE06's, which our tests don't cover, and a light band's mass can then be off by a factor of two or more."}}, "run_times": {"this_property": ["r²SCAN+rVV10 single point with band energies, 7 runs (3 atoms, 7×7×7 k-mesh): from 7 s (bands at 1 k-point) to 16 s (bands at 250 k-points) on 4 vCPUs (AMD EPYC), summing to 80 s.", "BoltzTraP2, band interpolation and Boltzmann transport (3 atoms, 4 bands, 689 irreducible k-points): 61 s on 4 vCPUs (Intel Xeon).", "Together these used 9.4 vCPU-minutes."]}}